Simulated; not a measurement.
{"formula": "PdGa2", "space_group": "Fm-3m", "property": "relaxed structure and formation energy", "method": {"name": "r²SCAN", "program": "dft", "known_error": "On alloys and other crystals with few anions or none in our tests, it missed measured formation enthalpies by 0.05 eV per atom and volumes by 1.5% on average. Its competing phases and elements may have used any of our builds. Put on one zero, their energies agreed within 0.13 meV per atom in nine of ten, but about one magnetic run in fifty ended in another state."}, "notes": ["A learned potential took the relaxation's first steps, and DFT finished it. No distortion of lower symmetry was looked for, except any that an order of spins or orbitals brings, so the crystal may be unstable against one.", "The hull is built from a list of measured and predicted phases of these elements, in the same method. Most of those were relaxed by a learned potential and then loosely by DFT, which in a few left the potential's cell as it was.", "In our tests the cohesive energies of 22 transition metals missed by 0.4 eV per atom on average, and a compound carries its elements' errors in proportion.", "The states at the Fermi level are averaged over about 0.1 eV.", "The formation energy is relative to fcc Pd (ferromagnetic in r²SCAN, unlike the real metal; the moments lower that metal by about 10 meV per Pd atom) and α-Ga."], "caution": "Some of these results are doubtful; see the notes after them.", "structure": {"cell": {"a": 5.92}, "sites": [["Pd", "4a", 0, 0, 0], ["Ga", "8c", 0.25, 0.25, 0.25]], "relaxed_in": "r²SCAN", "before_relaxation": {"source": "a calculated one, made by putting other elements into a structure from the Materials Project or the Crystallography Open Database and relaxing it with the learned potential PET-OMat", "space_group": "Fm-3m", "cell": {"a": 6.022}, "sites": [["Pd", "4a", 0, 0, 0], ["Ga", "8c", 0.25, 0.25, 0.25]]}}, "values": {"formation_energy_eV_per_atom": -0.438, "energy_above_hull_meV_per_atom": 20, "cohesive_energy_eV_per_atom": 3.7, "band_gap_eV": 0.0, "states_at_fermi_level_per_eV_per_atom": 0.35, "unenhanced_sommerfeld_coefficient_mJ_per_K2_per_mol_of_atoms": 0.83, "density_g_per_cm3": 7.87, "volume_Å3_per_atom": 17.29, "magnetic_order": "none", "dimensions_of_bonding": 3, "is_polar": false, "nearest_neighbours_Å": {"Pd–Ga": 2.56}, "neighbours": {"Pd": "8 Ga at 2.56 Å [cube]", "Ga": "4 Pd at 2.56 Å and 6 Ga at 2.96 Å"}, "lowest_mixture_of_other_formulas": [{"formula": "Pd3Ga7", "space_group": "Im-3m", "share_of_atoms": 0.667, "formation_energy_eV_per_atom": -0.418, "structure_is_from": "the Materials Project"}, {"formula": "Pd2Ga3", "space_group": "P-3m1", "share_of_atoms": 0.333, "formation_energy_eV_per_atom": -0.538, "structure_is_by_analogy": true}], "energy_above_that_mixture_meV_per_atom": 20}, "notes_on_the_results": {"notes": ["Learned potentials relaxed some other structures of this formula and put them higher, and DFT didn't calculate them, so one may still be lower. The nearest is in space group I4/mcm, and is estimated to lie about 55 meV per atom higher.", "The relaxed crystal is itself among the listed phases, one built by analogy with a form of PtGa₂.", "No lower state came from starting with parallel spins."]}, "run_times": {"relaxation_and_ground_state": ["The learned potential PET-MAD, first guess at the structure, which DFT may not use (3 atoms): 7 s on 4 vCPUs (AMD EPYC).", "r²SCAN single point, 4 runs (3 atoms): from 3 s (9×9×9 k-mesh, light settings) to 7 s (9×9×9 k-mesh, spin-polarised, light settings) on 4 vCPUs, summing to 18 s.", "r²SCAN relaxation, 2 runs (3 atoms): 3 s (9×9×9 k-mesh, 5 steps) and 6 s (16×16×16 k-mesh, 4 steps) on 4 vCPUs.", "r²SCAN single point with band energies (3 atoms, 1,024 k-points, bands at 145 k-points): 6 s on 4 vCPUs (Intel Xeon 6975P-C).", "Together these used 2.7 vCPU-minutes."]}}